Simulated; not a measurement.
{"formula": "Zr2MoIr", "space_group": "P4/mmm", "property": "plasma frequency and Fermi velocity", "method": {"name": "r²SCAN", "program": "The DFT code and BoltzTraP2 26.3.1", "known_error": "In our tests on 28 metals, its plasma frequencies missed the measured ones by 13% in the median and were mostly too high, most of all in the magnets Fe and FeSn, at 1.7 and 2.6 times the measured."}, "notes": ["BoltzTraP2 interpolated the bands from 4500 irreducible k-points. The sums over the Fermi surface are at 300 K, without spin–orbit coupling. The plasma frequency is Drude's, unscreened. All electrons are taken to have one mean free path λ, which isn't calculated. Correlations that make electrons heavier are left out."], "values": {"plasma_frequency_eV": 5.43, "rms_fermi_velocity_1e5_m_per_s": 5.27, "resistivity_times_mean_free_path_1e-16_ohm_m2": 9.85, "lowest_plasma_frequency_eV": 5.04, "highest_plasma_frequency_eV": 6.16, "resistivity_times_mean_free_path_along_best_axis_1e-16_ohm_m2": 7.4, "resistivity_times_mean_free_path_along_worst_axis_1e-16_ohm_m2": 11.8}, "structure": {"cell": {"a": 4.663, "c": 3.309}, "sites": [["Zr", "2e", 0, 0.5, 0.5], ["Mo", "1a", 0, 0, 0], ["Ir", "1c", 0.5, 0.5, 0]], "relaxed_in": "r²SCAN", "starting_structure": "a calculated one from the Alexandria database"}, "ground_state": {"method": "r²SCAN", "program": "dft", "energy_above_hull_meV_per_atom": 45, "magnetic_order": "none"}, "notes_on_the_results": {"notes": ["The plasma frequency is 5.04 eV in the ab plane and 6.16 along c, with a root mean square of 5.43. On their own k-mesh, these sums have 0.73 states per eV and atom at the Fermi level.", "The resistivity times λ is 11.8 × 10⁻¹⁶ Ω m² in the ab plane and 7.40 along c, with a harmonic mean of 9.85.", "The remaining notes are on the crystal's structure and ground state.", "Another structure of this formula, one built by analogy with a form of Hf₂MoIr, in space group Fm-3m, lies 13 meV per atom below the crystal."]}, "run_times": {"this_property": ["r²SCAN single point with band energies, 7 runs (4 atoms, 588 k-points): from 6 s (bands at 110 k-points) to 18 s (bands at 640 k-points) on 4 vCPUs, summing to 83 s.", "r²SCAN single point with band energies, 3 runs (4 atoms, 588 k-points): from 11 s to 29 s (both of those: bands at 2,250 k-points) on 16 vCPUs, summing to 55 s.", "BoltzTraP2, band interpolation and Boltzmann transport, 4 runs (4 atoms, 6 bands): from 16 s (270 irreducible k-points) to 24 s (1,680 irreducible k-points) on 4 vCPUs, summing to 73 s.", "BoltzTraP2, band interpolation and Boltzmann transport (4 atoms, 6 bands, 4,500 irreducible k-points): 94 s on 32 vCPUs (AMD EPYC).", "Together these used 75 vCPU-minutes."]}}